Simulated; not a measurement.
{"formula": "Ti2Mn2CoIrSi2", "space_group": "P-4m2", "property": "relaxed structure and formation energy", "method": {"name": "r²SCAN", "program": "dft", "known_error": "On alloys and other crystals with few anions or none in our tests, it missed measured formation enthalpies by 0.05 eV per atom and volumes by 1.5% on average. Its competing phases and elements may have used any of our builds. Put on one zero, their energies agreed within 0.13 meV per atom in nine of ten, but about one magnetic run in fifty ended in another state."}, "notes": ["A learned potential took the relaxation's first steps, and DFT finished it. No distortion of lower symmetry was looked for, except any that an order of spins or orbitals brings, so the crystal may be unstable against one.", "The values with spin–orbit coupling rest on a further run, with no atom moved. All the others leave it out.", "The hull is built from a list of measured and predicted phases of these elements, in the same method. Most of those were relaxed by a learned potential and then loosely by DFT, which in a few left the potential's cell as it was.", "In our tests the cohesive energies of 22 transition metals missed by 0.4 eV per atom on average, and a compound carries its elements' errors in proportion.", "A label such as Mn1 counts that element's sites, in the structure's order.", "Our list of phases has no other structure of this formula, so none was compared.", "r²SCAN puts the magnetic metals Cr, Fe and Co too low in energy beside many of their compounds, so one that has been made can seem unstable, most of all where that element is among its competing phases. In our tests, the formation energies of CoSb, Co₂P, Zr₂Co, HfCo₂, FeGe, FeSi and Cr₃Si lay about 0.1 to 0.2 eV per atom above measured ones, but those of Pt's alloys with Cr or Fe (CrPt₃, FePt, FePt₃ and Fe₃Pt) lay about as far below.", "In an intermetallic compound, boride, carbide or silicide of a transition metal, the gap in r²SCAN can be too wide as well as too narrow."], "caution": "Some of these results are doubtful; see the notes after them.", "values": {"formation_energy_eV_per_atom": -0.626, "energy_above_hull_meV_per_atom": 94, "cohesive_energy_eV_per_atom": 5.25, "band_gap_eV": 0.2, "gap_is_direct": false, "least_direct_gap_eV": 0.25, "density_g_per_cm3": 8.8, "volume_Å3_per_atom": 12.1, "magnetic_order": "none", "formation_energy_with_spin_orbit_eV_per_atom": -0.624, "band_gap_with_spin_orbit_eV": 0.19, "least_direct_gap_with_spin_orbit_eV": 0.24, "dimensions_of_bonding": 3, "is_polar": false, "nearest_neighbours_Å": {"Ti–Co": 2.47, "Ti–Mn": 2.47, "Mn–Si": 2.49, "Ir–Si": 2.52}, "neighbours": {"Ti": "4 Mn (2 at 2.47 and 2 at 2.54 Å), 2 Co at 2.47 Å, 2 Ir at 2.54 Å and 6 Si (1 at 2.81, 4 at 2.89 and 1 at 2.98 Å)", "Mn1": "4 Ti at 2.47 Å, 4 Si at 2.49 Å, 4 Co at 2.89 Å and 2 Ir at 2.90 Å", "Mn2": "4 Si at 2.52 Å, 4 Ti at 2.54 Å, 4 Ir at 2.89 Å and 2 Co at 2.90 Å", "Co": "4 Ti at 2.47 Å, 4 Si at 2.49 Å and 6 Mn (4 at 2.89 and 2 at 2.90 Å)", "Ir": "4 Si at 2.52 Å, 4 Ti at 2.54 Å and 6 Mn (4 at 2.89 and 2 at 2.90 Å)", "Si": "4 Mn (2 at 2.49 and 2 at 2.52 Å), 2 Co at 2.49 Å, 2 Ir at 2.52 Å and 6 Ti (1 at 2.81, 4 at 2.89 and 1 at 2.98 Å)"}, "lowest_mixture_of_other_formulas": [{"formula": "TiIrSi", "space_group": "Pnma", "share_of_atoms": 0.375, "formation_energy_eV_per_atom": -1.068, "structure_is_from": "the Materials Project"}, {"formula": "TiMnSi", "space_group": "P-62m", "share_of_atoms": 0.3, "formation_energy_eV_per_atom": -0.667, "structure_is_by_analogy": true}, {"formula": "Mn2Co", "space_group": "I4/mmm", "share_of_atoms": 0.225, "formation_energy_eV_per_atom": -0.227, "structure_is_from": "our own calculations"}, {"formula": "Co2TiSi", "space_group": "Fm-3m", "share_of_atoms": 0.1, "formation_energy_eV_per_atom": -0.685, "structure_is_from": "the Materials Project"}], "energy_above_that_mixture_meV_per_atom": 94}, "structure": {"cell": {"a": 4.088, "c": 5.794}, "sites": [["Ti", "2g", 0, 0.5, 0.2406], ["Mn", "1a", 0, 0, 0], ["Mn", "1c", 0.5, 0.5, 0.5], ["Co", "1b", 0.5, 0.5, 0], ["Ir", "1d", 0, 0, 0.5], ["Si", "2g", 0, 0.5, 0.7555]], "relaxed_in": "r²SCAN", "before_relaxation": {"source": "a calculated one from the Open Quantum Materials Database", "space_group": "P-4m2", "cell": {"a": 4.109, "c": 5.818}, "sites": [["Ti", "2g", 0, 0.5, 0.2408], ["Mn", "1a", 0, 0, 0], ["Mn", "1c", 0.5, 0.5, 0.5], ["Co", "1b", 0.5, 0.5, 0], ["Ir", "1d", 0, 0, 0.5], ["Si", "2g", 0, 0.5, 0.7563]]}}, "notes_on_the_results": {"notes": ["With a gap as narrow as this crystal's, r²SCAN can put the wrong valley lowest, as it does in Ge.", "The formation energy is relative to ω-Ti (lower in r²SCAN than its usual form), antiferromagnetic δ-Mn (lower in r²SCAN than its usual form), ferromagnetic fcc Co (lower in r²SCAN than its usual form), fcc Ir and diamond Si.", "No lower state came from starting with parallel or opposed spins.", "The band gap is indirect, from Γ to M. The least direct gap lies at Γ.", "Spin–orbit coupling changes the gap by at most a third, and on average narrows the direct gaps by under a third of the least one, so the bands are taken not to be inverted by it."]}, "run_times": {"relaxation_and_ground_state": ["The learned potential PET-OMat, first guess at the structure, which DFT may not use (8 atoms): 6 s on 4 vCPUs (AMD EPYC).", "r²SCAN single point, 7 runs (8 atoms): from 7 s (245 k-points, light settings) to 19 s (392 k-points, spin-polarised, light settings) on 4 vCPUs (AMD EPYC), summing to 81 s.", "r²SCAN single point, 3 runs (16 atoms, spin-polarised, light settings): from 15 s to 26 s (both of those: 200 k-points) on 16 vCPUs (AMD EPYC), summing to 61 s.", "r²SCAN relaxation (8 atoms, 245 k-points, 5 steps): 13 s on 4 vCPUs (AMD EPYC).", "r²SCAN single point, 2 runs (8 atoms, spin-polarised, light settings): 55 s (392 k-points) and 57 s (400 k-points) on 4 vCPUs (AMD EPYC).", "r²SCAN single point with band energies, 2 runs (8 atoms, 216 k-points): 11 s (bands at 12 k-points) and 21 s (bands at 139 k-points) on 4 vCPUs (AMD EPYC).", "r²SCAN+SOC single point with band energies (8 atoms, 108 k-points, bands at 10 k-points): 16 s on 4 vCPUs (AMD EPYC).", "r²SCAN+SOC single point with band energies (8 atoms, 108 k-points, with a search for the band edges over many further k-points): 9 s on 16 vCPUs (AMD EPYC).", "Together these used 36 vCPU-minutes."]}}